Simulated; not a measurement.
{"film": "amorphous In–Ga–Zn oxide (In:Ga:Zn = 1:4:1)", "defect": "a doubly ionised oxygen vacancy", "series": "Oxygen vacancies in whole cells of amorphous In–Ga–Zn oxides, from film to film", "method": "Plane-wave PAW DFT in our DFT code, at the one k-point (¼, ¼, ¼) and at the film's own fixed lattice. r²SCAN found the structures, with the middle of a smooth cutoff at 330 eV in the searches and then at 540 eV. HSE06, DD-PBE0 and HISS are single points at those structures, at 510 eV. DD-PBE0 has 1/ε∞ = 0.294 of exact exchange, by the film's calculated ε∞, and HISS is a double range-separated hybrid. An even number of electrons was relaxed without spin, and then tested for a lower magnetic state in r²SCAN, but not in the hybrids. \"HSE06, relaxed\" has each structure converged again in HSE06. The search alone was at the k-point (½, ½, ½). A site is named by the metals about its O in the perfect film. A vacancy's site is the O's place that is left over when all O are matched to those by the least movement. The vacancy was relaxed at every O, and again with each near O halfway into it. Further starts came from a learned potential, which relaxed nine hard shakes at every O, and annealed the 16 lowest sites for 16 ps at up to 900 K. The neutral vacancy was relaxed at every O and about the lowest ionised forms, with metals drawn together, but had no anneal of its own, which may raise the level. A neutral form counts only if it keeps its electrons, though one that gives them to the conduction band may lie lower. A minimum or a hop wasn't kept if its atoms that move over 0.5 Å (16 or more, for a neutral form) form a chain across the cell, and so join their own images. A glass can relax for good when it's disturbed. So at low or limiting minima the defect was undone and the film relaxed, and any gain of over 0.05 eV was added back there, and at each minimum that is nearer to that film than to the first. That test can miss a gain, so a low site may still owe some of its depth to one. It can also find a gain that a form hadn't taken, which puts that form too high. A vacancy's O was put back in its own place and in other holes, 24 of them for the lowest sites. A minimum's chain across the cell was counted from the first film. But once the search had ended, up to two refused minima of charge +2 were tested further, if they lay over 0.05 eV under the lowest and had no chain as counted from a film that had relaxed for good. Each was kept if it stayed that low after more tests for a gain, and also after allowing for its change against plain vacancies in a cell four times as large. A gain that those tests found was also added back at any kept minimum that is nearer to its film than to every earlier one. The table's energies are r²SCAN single points at 540 eV on the search's structures. An O's lowest minimum may also be one that the search for hops came upon, and the low sites were searched hardest. The cell's lowest were relaxed again at 540 eV. A linear fit of ours, of the hybrids' energies to interatomic distances, then picked any further minima of charge +2 that a hybrid might put under the lowest, and up to three of those were converged too. One was passed over if it lay in another relaxed film, or if its own or a neighbour's undoing showed a gain in r²SCAN, or by that fit one of over half its depth in a hybrid. No value is the fit's. A formation energy has the Fermi level at the same method's conduction edge, with the atoms at rest, counts O from ½O₂ and H from ½H₂, and has Kumagai and Oba's correction for a charge's images, as the mean over the cell's converged structures at that charge. The level is the Fermi level at which the lowest forms that were found at the two charges tie, wherever they lie in the cell. It's counted from that edge, so one in the gap is negative. Lengths, charges and harmonic wavenumbers are r²SCAN's. In, Ga and Zn count as bonded to O within 2.65, 2.35 and 2.5 Å, and to H within 2.45, 2.2 and 2.25. A bond to O is broken or made if it passes that by 0.15 Å on both sides.", "film's_making": "The film is modelled by 8 cubic, periodic and stoichiometric cells of 174 atoms, with no surface and no hydrogen of their own. A learned potential cooled each from a melt, at 10 K/ps from 1,900 to 700 K, at no pressure. r²SCAN relaxed the cells to zero pressure, though a cube keeps a shear stress of about 1 GPa, and aged them: it put a vacancy (neutral, and +2) or a proton at each O, or a hydride beside each metal atom, relaxed, undid that and relaxed again, and kept any form that was over 0.04 eV lower with no O–O or metal–metal bond. A wider search can still find lower ones. A sputtered or ALD film isn't made so, and its structure may differ.", "known_errors": "In six cells of different compositions, r²SCAN's search for the ionised vacancy went on with more starts at every O, about 65% more hops and a longer anneal at 1,000 K, which lowered the lowest site in two, by 0.05 and 0.15 eV (2 and 10% of the long-range barrier). None of those cells was of lowered density. A minimum that is nearer to several relaxed films than to the first takes the greatest of their gains, which may be too much. At the search's own sites every method takes r²SCAN's gain, which the lowest has in about a third of the cells. Some of a site's depth in a hybrid may be a gain of the film's that r²SCAN lacks. The remaining tests were of defects at single sites in such films. Forms in five compositions were relaxed again in cells eight times as large, in r²SCAN at the lower cutoff and with no new search. Some bare vacancies then gave their electrons to the band, and fell by 0.4 to 1.5 eV (30% of r²SCAN's gap or more), so the small cell can hold forms that a film wouldn't. They were all three neutral ones whose filled level lay within 0.3 eV of the conduction edge, three of 13 from there to 0.7, and seven of nine at +1 within 0.6, but none of 13 deeper forms. With electrons kept at the defect, 39 levels moved by 0.05 eV (root mean square; 4% of that gap), and 81 formation energies by 0.06, but 20 others, in which more than five atoms move over 0.5 Å, by 0.18 (15%). At the same structures, 16 r²SCAN levels differed in VASP by 0.04 eV, and 40 formation energies by 0.07 (root mean squares; 3 and 5% of the gap). From each method's conduction edge, 29 levels lay on average 0.57 eV higher in r²SCAN than in the RPA with G₀W₀'s edge, and 0.40 higher in HSE06 (19 and 14% of G₀W₀'s gap). DD-PBE0's and HISS's differed from the RPA's by 2 and 5% of it (root mean squares), though their gaps are 17% wider.", "lab_check": "We found no measured thermodynamic level or formation energy of this defect in an amorphous film, so those and their trends with composition are unchecked. In crystalline ZnO, each method makes the vacancy deep, with no stable +1 charge, as is observed. Its filled level's depth there was 32% (1.0 eV) less than its absorption peak's energy in HSE06, which misses our bar of 0.8 eV, and 9 to 11% less in DD-PBE0 and HISS. With no bar set, 53 neutral vacancies' filled levels in amorphous InGaZnO₄ were compared with the mean optical depths of states in two sorts of transistor, which were put down to vacancies only by comparison with DFT. On average HSE06's were 17 and 31% too shallow, DD-PBE0's 36 and 13% too deep, and HISS's within 15%. HSE06's gap of amorphous InGaZnO₄ is 21% under measured ones, and DD-PBE0's and HISS's are 8 to 9% over.", "cell": {"name": "cell 6", "atoms": "In12 Ga48 Zn12 O102", "side_Å": 13.08, "film's_density_g/cm³": 5.53, "defects_per_cm³": "4e+20"}, "table_in_r²SCAN": {"columns": "the O that was taken out and its metals; after a plain relaxation, the O whose place is vacant, the furthest move of an atom in Å and the energy; and the energy of the lowest minimum that was found with the first O's place vacant. Energies are in eV, over the table's lowest.", "rows": ["72 In2Ga 72 0.9 1.58 1.30", "73 Ga3 163 2.4 0.89 none", "74 Ga2Zn 74 0.8 1.75 1.52", "75 In2Ga 75 1.1 0.76 0.76", "76 Ga2Zn 76 0.7 1.91 1.19", "77 InGaZn 77 1.8 2.28 2.24", "78 Ga3 78 1.5 2.85 2.73", "79 Ga2Zn 79 1.1 2.99 2.69", "80 Ga3 80 1.1 1.46 1.35", "81 Ga2Zn 81 1.4 1.83 1.83", "82 InGaZn 82 0.6 1.83 1.61", "83 Ga3 83 0.8 2.90 2.44", "84 In2Ga 84 1.2 2.05 2.00", "85 InGaZn 85 0.5 0.95 0.95", "86 Ga2Zn 86 0.9 2.18 1.40", "87 Ga2Zn 87 1.1 1.32 1.28", "88 Ga2Zn2 88 1.2 2.02 2.02", "89 InGaZn 89 0.6 1.87 1.86", "90 Ga3 90 1.1 3.21 3.21", "91 InGa2 103 2.3 1.36 2.72", "92 Ga2Zn 92 0.9 1.32 0.77", "93 Ga3 93 1.1 1.73 1.64", "94 InGaZn 94 1.2 1.32 0.84", "95 Ga3 95 1.3 0.92 0.86", "96 In2GaZn 96 1.3 1.09 1.09", "97 In2Ga 97 1.3 2.32 2.19", "98 Ga3Zn 98 1.8 0.76 0.76", "99 Ga3 99 1.1 1.11 1.11", "100 InGaZn 100 0.7 2.67 2.67", "101 Ga2Zn 101 1.3 1.95 1.95", "102 Ga2Zn 102 1.3 1.33 1.29", "103 InGa2 103 0.8 1.82 0.66", "104 InGaZn2 104 0.8 1.49 1.49", "105 InGa2 105 1.2 1.99 1.86", "106 In2Ga 106 1.3 1.11 1.11", "107 In2Ga2 107 1.0 1.30 0.67", "108 Ga2Zn 108 0.8 3.60 3.60", "109 InGa2 109 1.0 2.25 2.25", "110 Ga2Zn 110 0.9 1.93 1.93", "111 Ga3 111 0.8 3.70 3.34", "112 InGa2 112 1.1 1.57 1.57", "113 InGaZn 113 0.5 2.89 1.73", "114 InGa2 138 1.6 0.72 1.96", "115 Ga2 95 2.7 0.92 none", "116 InGa2 116 1.1 3.66 3.66", "117 Ga3 117 0.6 1.70 1.70", "118 InGa2 118 0.7 1.50 1.41", "119 Ga2Zn 119 0.9 2.22 2.22", "120 InGa2 120 1.0 3.29 3.29", "121 Ga3 121 1.5 2.94 2.51", "122 Ga2Zn 122 0.7 2.72 0.47", "123 Ga3 123 0.8 1.34 1.34", "124 Ga2Zn 124 1.1 1.88 1.65", "125 Ga3 125 1.0 2.52 2.19", "126 Ga2Zn 126 0.8 1.15 0.92", "127 InGa2 127 0.9 3.17 3.07", "128 InGa2 128 1.0 3.48 3.48", "129 InGa2 129 0.9 0.71 0.71", "130 InGa2 130 0.8 1.67 0.46", "131 Ga3 80 1.7 1.35 0.83", "132 Ga2Zn2 132 0.8 2.88 2.88", "133 Ga2Zn 133 1.3 3.38 1.93", "134 Ga3 134 0.5 2.52 1.11", "135 InGa2 135 0.7 1.46 1.43", "136 InGaZn 136 0.9 1.67 1.67", "137 InGa2 137 1.3 1.34 1.34", "138 Ga2Zn 138 1.2 2.70 0.70", "139 Ga3 139 1.0 2.60 2.15", "140 InGaZn 171 1.4 0.78 0.91", "141 Ga2Zn 141 1.2 2.63 2.63", "142 InGa2 142 1.8 0.52 0.00", "143 Ga2Zn 143 1.1 2.21 1.64", "144 GaZn2 144 1.1 2.37 0.78", "145 Ga3 145 0.7 2.15 2.15", "146 Ga3 146 1.3 2.91 2.91", "147 InGa3 147 0.6 3.35 1.53", "148 InGa2 148 0.8 2.32 2.32", "149 Ga3Zn 149 0.6 1.12 1.06", "150 Ga2Zn 150 1.0 2.47 2.47", "151 InGa2Zn 151 0.6 2.46 2.29", "152 In2Ga 152 1.3 2.38 0.93", "153 In2Ga2 126 2.2 0.98 2.01", "154 InGa2 154 1.3 2.58 2.58", "156 Ga3 156 1.1 2.17 1.78", "157 Ga3 157 1.3 2.34 1.80", "158 Ga2 158 1.1 1.69 1.69", "159 InGaZn 159 1.2 1.18 0.87", "160 Ga2Zn 160 1.1 3.13 3.13", "161 In2Ga 161 1.6 2.98 2.98", "162 InGa2 95 2.1 1.86 3.58", "163 Ga2Zn 163 1.5 0.89 0.34", "164 InGa2 164 1.3 0.78 0.13", "165 Ga3 165 1.2 0.84 0.30", "166 InGa2 166 0.6 2.21 1.97", "167 InGa2Zn 167 0.5 2.55 2.55", "168 InGaZn2 168 1.1 2.12 2.12", "169 InGa2Zn 169 0.7 1.73 1.58", "170 Ga2Zn 170 1.0 0.80 0.28", "171 Ga2Zn2 171 1.1 0.78 0.65", "172 InGa2 172 0.8 2.11 2.11", "173 In3 173 1.2 0.80 0.69"], "after_a_plain_relaxation": {"mean_eV": 1.94, "standard_deviation_eV": 0.81, "mean_by_metals_eV": {"InGaZn": "1.74 at 10 sites", "In2Ga": "1.88 at 7 sites", "Ga2Zn2": "1.89 at 3 sites", "InGa2": "1.93 at 22 sites", "Ga2Zn": "2.10 at 23 sites", "Ga3": "2.10 at 21 sites", "InGa2Zn": "2.24 at 3 sites"}}}, "O_whose_plain_relaxation_failed_or_spanned_the_cell": {"InGa2": 1}, "cell's_gap_eV": {"r²SCAN": 1.68, "HSE06": 2.82, "DD-PBE0": 3.96, "HISS": 3.75, "HSE06, relaxed": 2.9}, "lowest_at_charge_+2": [{"site": "O 142 (InGa2)", "its_metals_in_the_perfect_film_(and_how_many_O_each_has)": "Ga at 1.80 Å (4 O), Ga at 1.85 Å (4 O), In at 2.31 Å (6 O)", "film's_change": {"furthest_move": "O by 2.02 Å", "move_over_0.5_Å": "12 O, 5 Ga and 2 Zn", "bonds_broken": "2 In–O, 1 Ga–O and 5 Zn–O", "bonds_made": "2 In–O, 7 Ga–O and 2 Zn–O"}, "atoms_within_3.5_Å_xyz": "O -0.91 1.56 1.11; In 1.21 1.42 1.19; Ga -2.34 0.37 1.07; O 2.71 -0.01 0.73; O 0.89 2.63 -0.62; O 0.94 -0.07 2.71; O 2.03 0.09 -2.11; O -1.81 -1.08 2.07; Ga 2.80 -1.01 -0.82; O -1.13 -0.40 -2.91; Ga -0.15 -1.59 2.72; O 1.71 -2.54 -0.82; Ga 1.32 1.79 -2.50; O -3.34 -0.38 -0.30", "formation_energy_eV": {"r²SCAN": 2.72, "HSE06": 3.1, "DD-PBE0": 4.15, "HISS": 4.35, "HSE06, relaxed": 3.16}, "notes": ["The site and the change that are given are counted from the first film, by which this form spans the cell. It lies nearer to a film that has itself relaxed, in which it's the vacancy of an O on InGa2, 0.2 Å from that site, and moves 8 atoms by over 0.5 Å. It was kept after the search had ended, so no hop from it or neutral form about it was tried, and the barrier and D take the search's way across, which wasn't sought in its own film.", "In r²SCAN at the search's settings it lies 0.14 eV (8% of the long-range barrier) under the lowest site that the search kept. Relaxed again in a cell four times as large, where its form may change, it rises by 0.03 eV (2%) against plain vacancies, which isn't included.", "Its own film has gained 0.16 eV in the search's r²SCAN, and at the higher cutoffs 0.16 eV in r²SCAN, 0.03 eV in HSE06, −0.01 eV in DD-PBE0 and −0.12 eV in HISS. Each method had its own gain added back, with HSE06's for relaxed HSE06. A further 0.04 eV was added in every method, for a lower film that its own or another minimum's test found. Where that comes to under zero, nothing was added. For D that gain is a free energy, with both films' vibrations, and is never under zero. The search's own sites lack those corrections, so their shares of the time don't quite compare, and for D at the edge the neutral form has the vibrations of the lowest of them."]}, {"site": "O 164 (InGa2)", "its_metals_in_the_perfect_film_(and_how_many_O_each_has)": "Ga at 1.85 Å (4 O), Ga at 1.94 Å (6 O), In at 2.19 Å (6 O)", "film's_change": {"furthest_move": "O by 1.41 Å", "move_over_0.5_Å": "9 O, 2 Zn, 7 Ga and 2 In", "bonds_broken": "1 In–O, 8 Ga–O and 3 Zn–O", "bonds_made": "2 In–O, 10 Ga–O and 3 Zn–O"}, "atoms_within_3.5_Å_xyz": "In -1.65 1.15 0.62; O -1.23 -0.54 1.78; O 0.16 2.13 0.86; O -0.72 0.20 -2.33; Ga 0.54 -1.13 2.11; O -2.75 -0.36 -0.65; O 0.39 -2.75 0.99; O 2.84 0.52 -0.79; Ga -1.94 -1.19 -2.11; O 2.45 -1.45 1.55; O 1.21 0.41 3.02; O -2.12 2.50 -0.96; Zn 0.45 3.33 -0.62; In 1.96 2.07 1.99", "formation_energy_eV": {"r²SCAN": 2.85, "HSE06": 3.3, "DD-PBE0": 4.34, "HISS": 4.46, "HSE06, relaxed": 3.36}}, {"site": "O 142 (InGa2)", "its_metals_in_the_perfect_film_(and_how_many_O_each_has)": "Ga at 1.80 Å (4 O), Ga at 1.85 Å (4 O), In at 2.31 Å (6 O)", "film's_change": {"furthest_move": "O by 2.01 Å", "move_over_0.5_Å": "8 O, 5 Ga and 1 Zn", "bonds_broken": "1 In–O, 1 Ga–O and 4 Zn–O", "bonds_made": "2 In–O, 6 Ga–O and 1 Zn–O"}, "atoms_within_3.5_Å_xyz": "O -0.91 1.53 1.06; In 1.22 1.40 1.16; Ga -2.33 0.34 1.01; O 2.73 -0.03 0.69; O 0.93 -0.08 2.68; O 0.89 2.63 -0.64; O -1.83 -1.10 2.04; O 2.08 0.10 -2.14; O -1.06 -0.38 -2.90; Ga -0.16 -1.60 2.68; Ga 2.84 -1.02 -0.86; O 1.80 -2.56 -0.85; Ga 1.31 1.79 -2.52; O -3.31 -0.44 -0.39", "formation_energy_eV": {"r²SCAN": 2.92, "HSE06": 3.48, "DD-PBE0": 4.57, "HISS": 4.81, "HSE06, relaxed": 3.53}, "notes": ["Here or in a minimum beside it the film itself has relaxed for good, for which 0.20 eV, from the search, was added to every method's energy."]}, {"site": "O 170 (Ga2Zn)", "its_metals_in_the_perfect_film_(and_how_many_O_each_has)": "Ga at 1.86 Å (5 O), Ga at 1.88 Å (5 O), Zn at 1.92 Å (4 O)", "film's_change": {"furthest_move": "Ga by 1.44 Å", "move_over_0.5_Å": "5 Ga, 10 O and 1 Zn", "bonds_broken": "6 Ga–O", "bonds_made": "4 Ga–O"}, "atoms_within_3.5_Å_xyz": "O 0.57 0.21 -1.61; O -0.52 1.62 0.97; Ga -0.01 1.81 -0.83; Ga -1.01 -0.07 1.73; Zn -0.37 -1.48 -1.60; O -0.32 -1.75 1.48; O -2.65 0.10 0.73; O -1.88 -2.24 -0.76; Zn 1.14 2.20 1.98; Ga 2.39 -0.14 -2.08; O 0.69 0.59 3.08; O 1.05 3.27 -0.34; O 3.25 0.86 -0.83; Ga -3.25 -1.09 -0.57; O -1.01 2.47 -2.23", "formation_energy_eV": {"r²SCAN": 2.99, "HSE06": 3.23, "DD-PBE0": 4.22, "HISS": 4.07, "HSE06, relaxed": 3.27}}], "lowest_at_charge_0,_from_222_starts": [{"site": "O 103 (InGa2)", "trapped_electrons": {"of_the_highest_filled_level": "Ga with 3 O has 23% (and gains 0.67 e), In with 4 O has 16% (and gains 0.50 e)", "closest_of_those_metals": "Ga–In at 2.61 Å, against 3.20 in the perfect film"}, "film's_change": {"furthest_move": "Ga by 0.44 Å"}, "atoms_within_3.5_Å_xyz": "Ga 0.14 1.33 0.61; In 1.54 0.11 -1.23; O -0.40 0.41 2.16; Ga -0.84 -1.41 1.83; O -2.01 -1.65 0.43; O 1.26 -2.10 -1.06; O -1.17 2.65 0.59; O 0.81 -2.27 1.80; O 1.63 2.49 0.84; O 3.39 0.37 -0.20; Zn -2.56 2.16 -0.67", "formation_energy_eV": {"r²SCAN": 2.91, "HSE06": 2.69, "DD-PBE0": 2.74, "HISS": 2.99, "HSE06, relaxed": 2.67}}, {"site": "O 162 (InGa2)", "trapped_electrons": {"of_the_highest_filled_level": "Ga with 3 O has 24% (and gains 0.73 e), In with 4 O has 15% (and gains 0.44 e)", "closest_of_those_metals": "Ga–In at 2.67 Å, against 3.32 in the perfect film"}, "film's_change": {"furthest_move": "O by 1.00 Å", "move_over_0.5_Å": "4 O, 2 Ga and 1 In", "bonds_broken": "2 In–O and 3 Ga–O", "bonds_made": "2 In–O, 1 Ga–O and 1 Zn–O"}, "atoms_within_3.5_Å_xyz": "In -1.19 0.11 1.17; Ga -0.78 1.13 -1.26; O -0.54 -1.87 1.67; O 0.90 1.80 -1.82; Ga 1.09 -2.35 1.10; O 2.37 1.57 0.71; O -0.97 0.01 -2.83; O 1.81 -2.32 -0.58; O -1.00 2.02 2.21; Ga 2.59 1.54 -1.11; O -1.67 -2.51 -1.17; O 2.24 -1.17 2.02; O -3.14 -0.54 0.95", "formation_energy_eV": {"r²SCAN": 3.05, "HSE06": 2.93, "DD-PBE0": 3.01, "HISS": 3.31, "HSE06, relaxed": 2.93}}], "level_(+2/0)_from_the_conduction_edge_eV": {"r²SCAN": 0.09, "HSE06": -0.21, "DD-PBE0": -0.7, "HISS": -0.54, "HSE06, relaxed": -0.24}, "methods_agree_on_its_sign": false, "notes": ["The defect was undone at 72 minima of charge +2, and gains of up to 0.20 eV were added back at 100 of all 619.", "In the search's r²SCAN a refused minimum lay 0.12 eV (7% of the long-range barrier) under the lowest site, in a film that had relaxed for good, with the gain that was then known added back. It wasn't kept, as after further tests for a gain it lay 0.12 eV under, and then rose by 0.08 in a cell four times as large."], "run_times": ["rough r²SCAN relaxations of a search, in our DFT code, 128 runs (173 to 174 atoms): 75 to 1,998 s each on 4 vCPUs (AMD EPYC, Intel Xeon).", "relaxations with a learned potential, and not DFT, 2 runs (173 atoms): 54 to 56 s each on one shared H100.", "anneals by molecular dynamics, and relaxations with a learned potential, and not DFT, 2 runs (173 atoms): 291 to 327 s each on one shared H100.", "r²SCAN single points at the search's sites, with the search for lower states, in our DFT code, 8 runs (173 atoms): 12 to 111 s each on one H100.", "r²SCAN relaxation and single point, in our DFT code, 12 runs (173 to 174 atoms): 204 to 999 s each on 8 vCPUs (AMD EPYC, Intel Xeon).", "single points in HSE06, DD-PBE0, HISS, with the search for lower states, in our DFT code, 24 runs (173 to 174 atoms): 40 to 68 s each on one H100.", "HSE06 relaxation and single point, in our DFT code, 10 runs (173 atoms): 22 to 29 s each on one H100.", "single points in HSE06, DD-PBE0, HISS, with the search for lower states, in our DFT code (174 atoms): 970 s on 16 vCPUs (AMD EPYC).", "HSE06 relaxation and single point, in our DFT code (174 atoms): 1,206 s on 16 vCPUs (Intel Xeon).", "single points in r²SCAN, HSE06, DD-PBE0, HISS, with the search for lower states, in our DFT code (174 atoms): 3,591 s on 32 vCPUs (AMD EPYC).", "single points in HSE06, with the search for lower states, in our DFT code (174 atoms): 40 s on one H100.", "the whole cell's rough r²SCAN force constants, by finite differences, in our DFT code, 23 runs (173 to 174 atoms): 133 to 227 s each on one H100.", "r²SCAN saddle search and single point, in our DFT code, 13 runs (173 atoms): 204 to 1,171 s each on 8 vCPUs (AMD EPYC, Intel Xeon).", "HSE06 saddle search and single point, in our DFT code, 13 runs (173 atoms): 29 to 45 s each on one H100.", "the molecule O₂ in each method, in our DFT code (2 atoms): 68 s on one H200."]}